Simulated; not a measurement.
{"formula": "MgZn3S4", "space_group": "P-43m", "property": "point defect", "of": {"defect": "F on S's site"}, "method": {"name": "r²SCAN supercell at one k-point, searched from several starting structures in PBEsol, corrected for its size, and set against HSE06's band edges", "program": "VASP 6.6.1, with our DFT code for the band edges and the permittivity, and pydefect 0.10.1 for the correction", "known_error": "Twenty donors' levels were 0.15 eV from measured ones on average, but the seven deeper than 0.1 eV were 0.4 off and the worst 1.4; formation energies were 0.5 eV off for Schottky and Frenkel pairs, nearly all in halides, and a like calculation of neutral oxygen vacancies was 0.8 eV off."}, "notes": ["The remaining notes are on the crystal's structure and ground state.", "The gap in r²SCAN is typically 20 to 30% too narrow, by our tests."], "caution": "Some of these results are doubtful; see the notes after them.", "values": {"host_band_gap_eV": 3.57, "stable_charges": [1, -1], "transition_levels": [{"charges": "+1/-1", "above_valence_band_eV": 2.78, "below_conduction_band_eV": 0.79}], "formation_energy_with_fermi_level_at_valence_band_top_eV": {"+1": -0.3, "-1": 5.26}, "formation_energy_with_fermi_level_in_mid_gap_eV": 1.48, "growth_for_these_energies": {"favours_the_defect": "most", "chemical_potentials_from_elements_at_0_K_eV": {"F": -5.06, "S": -1.96}, "in_equilibrium_with": ["the phases into which the crystal would decompose, in its place", "elemental Zn", "solid MgS from the Materials Project", "solid ZnS from the Materials Project", "solid MgF₂ from the Materials Project"]}}, "structure": {"cell": {"a": 5.458}, "sites": [["Mg", "1a", 0, 0, 0], ["Zn", "3c", 0, 0.5, 0.5], ["S", "4e", 0.2562, 0.2562, 0.2562]], "relaxed_in": "r²SCAN", "starting_structure": "a calculated one from the Materials Project"}, "ground_state": {"method": "r²SCAN", "program": "our DFT code", "energy_above_hull_meV_per_atom": 19, "magnetic_order": "none"}, "notes_on_the_results": {"notes": ["Charges from +1 to −1 were calculated, in a supercell of 48 atoms whose images lie 9.5 Å apart. There, at one mean-value k-point, away from Γ, VASP relaxed 13 defect structures with PBEsol, and then, with r²SCAN, the best at each charge that the defect held. A relaxation stops, often at its first step in the second functional, once it is predicted to gain under 4 meV more in the first or 8 meV in the second, and that gain is counted. One that runs out of steps may have up to 50 meV left. The size correction (after Kumagai and Oba) uses a static permittivity of 8.0.", "Aligned by the mean electrostatic potential, HSE06's valence-band top lies 0.46 eV below r²SCAN's, and its conduction-band bottom 0.16 eV above r²SCAN's, whose gap is 2.95 eV with the supercell's settings. Unless it is said below, a deep level stays put while those edges move, so its depth changes by that edge's shift.", "The level (+1/−1) takes more than one electron at once (negative U), and there the charge 0 lies 0.13 eV higher with its electron self-trapped (and its self-interaction taken out).", "At a charge of +1, it has 1 Mg at 1.89 Å and 1 Zn at 2.09 Å, where S had 3 Zn at 2.34 Å and 1 Mg at 2.42 Å (of which 2 Zn are now 3.21 Å away), and lies 0.6 Å off the site. At a charge of −1, it has 1 Mg at 1.86 Å and 1 Zn at 1.98 Å, where S had 3 Zn at 2.34 Å and 1 Mg at 2.42 Å (of which 2 Zn are now 2.94 to 3.00 Å away), and lies 1.3 Å off the site, and 2 Zn atoms have moved 0.7 Å towards the defect's site.", "These energies put the crystal 19 meV per atom above its competing phases of other formulas, which is within the functional's error, so it is taken as level with them, which narrows the chemical potentials' range or fixes them.", "The following capture's numbers are only for information, and aren't settled, since one of its two states is never stable. At a charge of 0 the defect can capture a hole from the valence-band top, which frees 2.91 eV. The atoms then move, by 7.3 amu^½ Å in mass-weighted distance, and give 1.30 eV to phonons, so the emission peaks at 1.61 eV. Of that relaxation, 0.16 eV is the correction for the cell's size, mostly for the ions' polarisation beyond it. The motion and its forces are only those within the cell. By the forces that set off that motion, the phonons' mean energy is 25 meV, and so the Huang–Rhys factor is 53. That makes the band 0.42 eV wide at half its height in the cold, and 0.63 eV at 300 K. The two states' parabolas cross 0.50 eV up, which is the classical barrier to capture without light. Any error in HSE06's gap passes into these energies. This capture is at the level (+1/0), 2.91 eV above the valence-band top and 0.66 eV below the conduction-band bottom. That isn't among the levels above, since the state at a charge of 0 misses being stable by 0.13 eV where it comes nearest. In that state the electron traps itself. 41% of its orbital is on one Zn, with 25% in all on three S and 7% on one F nearby. The Zn's 3 bonds to S, of 2.27 Å, lengthen by between 0.11 and 0.18 Å. The Zn moves 0.66 Å relative to those neighbours.", "With the Fermi level at the valence-band top, the formation energy is 2.60 eV at a charge of 0. By these runs that charge is never stable.", "F₂ is taken as no richer than at 1000 K and 1 bar, and all else is at 0 K. With the Fermi level less than 0.30 eV above the valence-band top its energy is below zero, so it would form until it had pushed the Fermi level back.", "Only the nearest neighbours are listed, so longer bonds may be left out. HSE06 often makes so wide a gap too narrow, by a few tenths of an eV or, in the widest, by over 2 eV, so levels may lie further from one edge or both than is given, and one just inside the true gap may be missed. The edges' error also passes into the formation energies of charged states, and of those with a shallow or localised carrier."]}, "run_times": {"this_property": ["Our DFT code, r²SCAN single point (8 atoms, 54 k-points): 6 s on 4 vCPUs (AMD EPYC).", "Our DFT code, HSE06 single point with band energies (8 atoms, 54 k-points, bands at 1 k-point): 13 s on 16 vCPUs (AMD EPYC).", "Our DFT code, r²SCAN single point with band energies (8 atoms, 108 k-points, bands at 4 k-points): 4 s on 4 vCPUs (AMD EPYC).", "Our DFT code, r²SCAN DFPT Γ-point phonons, permittivity and Born charges with their ground state (8 atoms, 5×5×5 k-mesh, further k-points of its own for the field's response): 27 s on 16 vCPUs (Intel Xeon).", "pydefect, finite-size charge corrections, 17 runs: 2 to 3 s each on 4 vCPUs (Intel Xeon), summing to 39 s.", "Its runs, timed or not, include those on the perfect crystal, and any on an element, but not those behind its hull of competing phases."]}}